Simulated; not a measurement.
{"formula": "CoNi3Pt4", "space_group": "I4/mmm", "property": "magnetic moments under pressure", "method": {"name": "r²SCAN, from cells of slightly less and more volume with the shape and atoms relaxed, at 0 K", "program": "dft", "known_error": "In our tests of r²SCAN on three strongly magnetic metals, the net moment's fall with pressure was within 12% of the measured one in two of them, but three times too small in YFe₂, and in 29 crystals whose d ln m/d ln V was 1 or more, another meta-GGA found no magnetic order in half, and typically differed by a factor of two in the rest."}, "notes": ["The values leave out spin–orbit coupling.", "The remaining notes are on the crystal's structure and ground state.", "r²SCAN puts the magnetic metals Cr, Fe and Co too low in energy beside many of their compounds, so one that has been made can seem unstable, most of all where that element is among its competing phases.", "r²SCAN can give a metal moments that are too large, or that the real one lacks, and can choose the wrong order."], "caution": "Some of these results are doubtful; see the notes after them.", "structure": {"cell": {"a": 3.826, "c": 14.44}, "sites": [["Co", "2a", 0, 0, 0], ["Ni", "2b", 0, 0, 0.5], ["Ni", "4e", 0, 0, 0.2512], ["Pt", "8g", 0, 0.5, 0.1253]], "relaxed_in": "r²SCAN", "starting_structure": "a calculated one from the Alexandria database"}, "values": {"log_moment_slope_with_log_volume": null, "hydrostatic_bulk_modulus_GPa": null}, "ground_state": {"method": "r²SCAN", "program": "dft", "energy_above_hull_meV_per_atom": 2, "magnetic_order": "ferromagnetic"}, "notes_on_the_results": {"notes": ["Under pressure the cell shears or folds, by up to 9.7%, so no slope is given.", "Its elastic constants didn't settle whether the structure is mechanically stable, and these results are for it with its symmetry kept."]}, "run_times": {"this_property": ["r²SCAN relaxation in a fixed cell, 3 runs (8 atoms, 972 k-points, spin-polarised): from 16 s (1 step) to 25 s (3 steps) on 16 vCPUs (AMD EPYC), summing to 63 s."]}}